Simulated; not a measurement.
{"series": "Core levels after adsorption of HfCl4 on GaN(10-10)", "what_changes": "how the surface is ended", "about": "These values are gathered from the members' own records, and the series may have further members that aren't given here. A pair of members is compared in the methods that have both. The methods disagree on it if two put it in opposite orders, each by more than any stated margin, and it's otherwise too close to tell if one is within that margin. Signs are counted likewise. A percentage is null where the mean size is within the margin. Agreement between methods doesn't show that they're right.", "quantities": [{"quantity": "Hf 4f7/2 binding energy from the clean face's vacuum level, in eV", "methods_and_checks": ["Plane-wave PAW DFT in VASP 6.6.1, as the difference of total energies with and without a core hole, corrected on a surface for the hole's periodic images. Each functional takes the same structure, which r²SCAN+rVV10 in our DFT code relaxed, mostly from a learned potential's proposal. Each element's binding energies are tied to one measured line, so the functionals' agreement on their size shows little, and it's their changes between members that test them. The runs have a frozen core, and on our test molecules r²SCAN's 2p shifts of Al, Si, P and S were on average 6 to 7% larger than all-electron PySCF's, by up to 0.6 eV, and some metals' were off by as large a share or more. A small shift whose initial- and final-state parts nearly cancel can be off by a larger one. A member with unlike atoms of an element gives the sort that its note names. Unless the quantity names an element, that atom can be of another element from one member to the next, as the one that binds comes first. Outside metals each face has its own zero, its vacuum level, so a change of binding energy between faces includes that of their potentials, and spectra wouldn't show it as it stands. Members can differ in their site and coverage, and their own records have the known errors."], "members": [{"member": "bare GaN(10-10)", "note": "4f7/2 of Hf in HfCl4, bonded to 4 Cl, and to 2 N of the surface; its own record has a doubt; its sort is unchecked against measurements. Its energy was slow to settle, probably as electrons drifted into a level that the hole pulls down, so every functional's value may include some or all of that transfer.", "r²SCAN": 22.28, "HSE06": 22.28, "PBEsol": 21.9}, {"member": "GaN(10-10), with one NH₂ on each top Ga and one H on each top N", "note": "4f7/2 of Hf in HfCl4, bonded to 4 Cl, and to 2 N of the surface; its sort is unchecked against measurements", "r²SCAN": 21.11, "HSE06": 21.12, "PBEsol": 20.68}], "agreement": {"margin": 0.1, "all methods": {"on_each_member's_sign": {"agree": 2, "disagree": 0}, "on_each_pair's_order": {"agree": 1, "disagree": 0}}, "HSE06 against r²SCAN": {"on_each_member's_sign": {"agree": 2, "disagree": 0}, "on_each_pair's_order": {"agree": 1, "disagree": 0}, "mean_difference": 0.005, "mean_absolute_difference_as_percent_of_the_mean_size": 0.0, "mean_absolute_difference_in_changes_between_members_as_percent_of_their_mean_size": 0.9}, "PBEsol against r²SCAN": {"on_each_member's_sign": {"agree": 2, "disagree": 0}, "on_each_pair's_order": {"agree": 1, "disagree": 0}, "mean_difference": -0.405, "mean_absolute_difference_as_percent_of_the_mean_size": 1.9, "mean_absolute_difference_in_changes_between_members_as_percent_of_their_mean_size": 4.3}}}, {"quantity": "shift from free HfCl4's Hf bonded to 4 Cl, in eV", "methods_and_checks": ["Plane-wave PAW DFT in VASP 6.6.1, as the difference of total energies with and without a core hole, corrected on a surface for the hole's periodic images. Each functional takes the same structure, which r²SCAN+rVV10 in our DFT code relaxed, mostly from a learned potential's proposal. Each element's binding energies are tied to one measured line, so the functionals' agreement on their size shows little, and it's their changes between members that test them. The runs have a frozen core, and on our test molecules r²SCAN's 2p shifts of Al, Si, P and S were on average 6 to 7% larger than all-electron PySCF's, by up to 0.6 eV, and some metals' were off by as large a share or more. A small shift whose initial- and final-state parts nearly cancel can be off by a larger one. A member with unlike atoms of an element gives the sort that its note names. Unless the quantity names an element, that atom can be of another element from one member to the next, as the one that binds comes first. Outside metals each face has its own zero, its vacuum level, so a change of binding energy between faces includes that of their potentials, and spectra wouldn't show it as it stands. Members can differ in their site and coverage, and their own records have the known errors."], "members": [{"member": "bare GaN(10-10)", "note": "4f7/2 of Hf in HfCl4, bonded to 4 Cl, and to 2 N of the surface; counted from free HfCl4's Hf bonded to 4 Cl; its own record has a doubt; its sort is unchecked against measurements. Its energy was slow to settle, probably as electrons drifted into a level that the hole pulls down, so every functional's value may include some or all of that transfer.", "r²SCAN": -1.99, "HSE06": -1.99, "PBEsol": -1.99}, {"member": "GaN(10-10), with one NH₂ on each top Ga and one H on each top N", "note": "4f7/2 of Hf in HfCl4, bonded to 4 Cl, and to 2 N of the surface; counted from free HfCl4's Hf bonded to 4 Cl; its sort is unchecked against measurements", "r²SCAN": -3.16, "HSE06": -3.15, "PBEsol": -3.21}], "agreement": {"margin": 0.1, "all methods": {"on_each_member's_sign": {"agree": 2, "disagree": 0}, "on_each_pair's_order": {"agree": 1, "disagree": 0}}, "HSE06 against r²SCAN": {"on_each_member's_sign": {"agree": 2, "disagree": 0}, "on_each_pair's_order": {"agree": 1, "disagree": 0}, "mean_difference": 0.005, "mean_absolute_difference_as_percent_of_the_mean_size": 0.2, "mean_absolute_difference_in_changes_between_members_as_percent_of_their_mean_size": 0.9}, "PBEsol against r²SCAN": {"on_each_member's_sign": {"agree": 2, "disagree": 0}, "on_each_pair's_order": {"agree": 1, "disagree": 0}, "mean_difference": -0.025, "mean_absolute_difference_as_percent_of_the_mean_size": 1.0, "mean_absolute_difference_in_changes_between_members_as_percent_of_their_mean_size": 4.3}}}, {"quantity": "Cl 2p3/2 binding energy from the clean face's vacuum level, in eV", "methods_and_checks": ["Plane-wave PAW DFT in VASP 6.6.1, as the difference of total energies with and without a core hole, corrected on a surface for the hole's periodic images. Each functional takes the same structure, which r²SCAN+rVV10 in our DFT code relaxed, mostly from a learned potential's proposal. Each element's binding energies are tied to one measured line, so the functionals' agreement on their size shows little, and it's their changes between members that test them. The runs have a frozen core, and on our test molecules r²SCAN's 2p shifts of Al, Si, P and S were on average 6 to 7% larger than all-electron PySCF's, by up to 0.6 eV, and some metals' were off by as large a share or more. A small shift whose initial- and final-state parts nearly cancel can be off by a larger one. A member with unlike atoms of an element gives the sort that its note names. Unless the quantity names an element, that atom can be of another element from one member to the next, as the one that binds comes first. Outside metals each face has its own zero, its vacuum level, so a change of binding energy between faces includes that of their potentials, and spectra wouldn't show it as it stands. Members can differ in their site and coverage, and their own records have the known errors."], "members": [{"member": "bare GaN(10-10)", "note": "2p3/2 of Cl in HfCl4, bonded to Hf, and to Ga of the surface; its sort is unchecked against measurements", "r²SCAN": 204.18, "HSE06": 204.16, "PBEsol": 204.18}, {"member": "GaN(10-10), with one NH₂ on each top Ga and one H on each top N", "note": "2p3/2 of Cl in HfCl4, bonded to Hf; the mean of 2 at 202.50 and 2 at 202.73 in r²SCAN; its sort is unchecked against measurements", "r²SCAN": 202.61, "HSE06": 202.63, "PBEsol": 202.65}], "agreement": {"margin": 0.1, "all methods": {"on_each_member's_sign": {"agree": 2, "disagree": 0}, "on_each_pair's_order": {"agree": 1, "disagree": 0}}, "HSE06 against r²SCAN": {"on_each_member's_sign": {"agree": 2, "disagree": 0}, "on_each_pair's_order": {"agree": 1, "disagree": 0}, "mean_difference": 0.0, "mean_absolute_difference_as_percent_of_the_mean_size": 0.0, "mean_absolute_difference_in_changes_between_members_as_percent_of_their_mean_size": 2.5}, "PBEsol against r²SCAN": {"on_each_member's_sign": {"agree": 2, "disagree": 0}, "on_each_pair's_order": {"agree": 1, "disagree": 0}, "mean_difference": 0.02, "mean_absolute_difference_as_percent_of_the_mean_size": 0.0, "mean_absolute_difference_in_changes_between_members_as_percent_of_their_mean_size": 2.5}}}, {"quantity": "shift from free HfCl4's Cl bonded to Hf, in eV", "methods_and_checks": ["Plane-wave PAW DFT in VASP 6.6.1, as the difference of total energies with and without a core hole, corrected on a surface for the hole's periodic images. Each functional takes the same structure, which r²SCAN+rVV10 in our DFT code relaxed, mostly from a learned potential's proposal. Each element's binding energies are tied to one measured line, so the functionals' agreement on their size shows little, and it's their changes between members that test them. The runs have a frozen core, and on our test molecules r²SCAN's 2p shifts of Al, Si, P and S were on average 6 to 7% larger than all-electron PySCF's, by up to 0.6 eV, and some metals' were off by as large a share or more. A small shift whose initial- and final-state parts nearly cancel can be off by a larger one. A member with unlike atoms of an element gives the sort that its note names. Unless the quantity names an element, that atom can be of another element from one member to the next, as the one that binds comes first. Outside metals each face has its own zero, its vacuum level, so a change of binding energy between faces includes that of their potentials, and spectra wouldn't show it as it stands. Members can differ in their site and coverage, and their own records have the known errors."], "members": [{"member": "bare GaN(10-10)", "note": "2p3/2 of Cl in HfCl4, bonded to Hf, and to Ga of the surface; counted from free HfCl4's Cl bonded to Hf; its sort is unchecked against measurements", "r²SCAN": -1.95, "HSE06": -1.99, "PBEsol": -1.95}, {"member": "GaN(10-10), with one NH₂ on each top Ga and one H on each top N", "note": "2p3/2 of Cl in HfCl4, bonded to Hf; the mean of 2 at -3.63 and 2 at -3.40 in r²SCAN; counted from free HfCl4's Cl bonded to Hf; its sort is unchecked against measurements", "r²SCAN": -3.51, "HSE06": -3.52, "PBEsol": -3.49}], "agreement": {"margin": 0.1, "all methods": {"on_each_member's_sign": {"agree": 2, "disagree": 0}, "on_each_pair's_order": {"agree": 1, "disagree": 0}}, "HSE06 against r²SCAN": {"on_each_member's_sign": {"agree": 2, "disagree": 0}, "on_each_pair's_order": {"agree": 1, "disagree": 0}, "mean_difference": -0.025, "mean_absolute_difference_as_percent_of_the_mean_size": 0.9, "mean_absolute_difference_in_changes_between_members_as_percent_of_their_mean_size": 1.9}, "PBEsol against r²SCAN": {"on_each_member's_sign": {"agree": 2, "disagree": 0}, "on_each_pair's_order": {"agree": 1, "disagree": 0}, "mean_difference": 0.01, "mean_absolute_difference_as_percent_of_the_mean_size": 0.4, "mean_absolute_difference_in_changes_between_members_as_percent_of_their_mean_size": 1.3}}}, {"quantity": "shift from the substrate's own line, of a surface atom that the species has changed, in eV", "methods_and_checks": ["Plane-wave PAW DFT in VASP 6.6.1, as the difference of total energies with and without a core hole, corrected on a surface for the hole's periodic images. Each functional takes the same structure, which r²SCAN+rVV10 in our DFT code relaxed, mostly from a learned potential's proposal. Each element's binding energies are tied to one measured line, so the functionals' agreement on their size shows little, and it's their changes between members that test them. The runs have a frozen core, and on our test molecules r²SCAN's 2p shifts of Al, Si, P and S were on average 6 to 7% larger than all-electron PySCF's, by up to 0.6 eV, and some metals' were off by as large a share or more. A small shift whose initial- and final-state parts nearly cancel can be off by a larger one. A member with unlike atoms of an element gives the sort that its note names. Unless the quantity names an element, that atom can be of another element from one member to the next, as the one that binds comes first. Outside metals each face has its own zero, its vacuum level, so a change of binding energy between faces includes that of their potentials, and spectra wouldn't show it as it stands. Members can differ in their site and coverage, and their own records have the known errors."], "members": [{"member": "bare GaN(10-10)", "note": "2p3/2 of surface Ga bonded to 3 N, and to Cl of the species; the mean of 2 at 0.41 and 2 at 1.00 in r²SCAN; its sort is unchecked against measurements", "r²SCAN": 0.7, "HSE06": 0.76, "PBEsol": 0.65}, {"member": "GaN(10-10), with one NH₂ on each top Ga and one H on each top N", "note": "1s of surface N bonded to 2 H and Ga, and to Hf of the species; its sort is unchecked against measurements", "r²SCAN": 1.62, "HSE06": 1.59, "PBEsol": 1.42}], "agreement": {"margin": 0.1, "all methods": {"on_each_member's_sign": {"agree": 2, "disagree": 0}, "on_each_pair's_order": {"agree": 1, "disagree": 0}}, "HSE06 against r²SCAN": {"on_each_member's_sign": {"agree": 2, "disagree": 0}, "on_each_pair's_order": {"agree": 1, "disagree": 0}, "mean_difference": 0.015, "mean_absolute_difference_as_percent_of_the_mean_size": 3.9, "mean_absolute_difference_in_changes_between_members_as_percent_of_their_mean_size": 9.8}, "PBEsol against r²SCAN": {"on_each_member's_sign": {"agree": 2, "disagree": 0}, "on_each_pair's_order": {"agree": 1, "disagree": 0}, "mean_difference": -0.125, "mean_absolute_difference_as_percent_of_the_mean_size": 10.8, "mean_absolute_difference_in_changes_between_members_as_percent_of_their_mean_size": 16.3}}}]}